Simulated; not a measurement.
{"formula": "TiBr2", "space_group": "P2/c", "property": "relaxed structure and ground state", "method": {"name": "PBE", "program": "VASP 6.6.1", "in_general": "The crystal is relaxed with density functional theory in VASP, a plane-wave PAW code, using PBE, a GGA functional, with spin. DFT starts from a learned potential's guess (PET-MAD or PET-OMat) where that lies near the starting structure, and from the starting structure too where the guess goes far. A few collinear magnetic orders are tried wherever a moment survives, and the relaxation keeps the starting symmetry unless such an order lowers it. All this is at 0 K, for perfectly ordered crystals, without zero-point energy, spin–orbit coupling, a Hubbard U or long-range dispersion forces. VASP gives the energies, forces and stresses, and our own optimiser moves the atoms and the cell, with the stress corrected for the finite cutoff.", "caveats": ["The ground state's runs didn't search the filling of the open d or f shell, so a state of lower energy, perhaps with a gap, may have been missed."]}, "caution": "Some of these results are doubtful; see the notes after them.", "values": {"volume_Å3_per_atom": 29.18, "density_g_per_cm3": 3.94, "formation_energy_eV_per_atom": -1.087, "band_gap_eV": 0.07, "least_direct_gap_eV": 0.1, "magnetic_order": "antiferromagnetic", "net_spin_moment_μB_per_formula_unit": 0.0, "largest_atomic_spin_moment_μB": 1.35}, "structure": {"cell": {"a": 7.497, "b": 3.678, "c": 6.351, "beta": 90.84}, "sites": [["Ti", "2e", 0, 0.2178, 0.25], ["Br", "4g", 0.2158, 0.2717, 0.5826]], "relaxed_in": "PBE", "starting_structure": "a calculated one from the Materials Project", "before_relaxation": {"space_group": "P-3m1", "cell": {"a": 3.881, "c": 6.424}, "sites": [["Ti", "1a", 0, 0, 0], ["Br", "2d", "1/3", "2/3", 0.2349]]}}, "notes_on_the_results": {"notes": ["Relaxed TiBr₂: space group P2/c, 6 atoms in the primitive cell, 29.18 Å³ per atom, 3.94 g/cm³", "The crystal began in space group P-3m1 with 3 atoms in the primitive cell, and lost some of that symmetry.", "Neighbours: Ti has 6 Br (4 at 2.65 and 2 at 2.71 Å) [TiBr₆ octahedron, angles 84 to 96°]. Br has 3 Ti (2 at 2.65 and 1 at 2.71 Å). The shortest Ti–Ti distance is 3.56 Å.", "The strongest bonds, judged by their lengths, form layers, and the shortest contact between those is Br–Br at 4.71 Å.", "DFT ends in this structure both from the starting structure and from a learned potential's guess.", "Formation energy: −1.087 eV per atom, from hcp Ti (space group P6_3/mmc) and solid Br₂ (space group Cmce).", "Magnetism: undecided, since the states that were compared may fill their orbitals differently. The results here are for the one that ends lowest, which is antiferromagnetic, with no net moment. Spins are parallel out to 3.56 Å, and opposed in all of the Ti–Ti pairs at 3.68 Å and in all at 3.79 Å. The spins form (010) layers 1.6 to 2.1 Å apart, two up and two down. The moments within atomic spheres, whose radii are about 0.4 of each atom's shortest bond and so grow with it, are Ti ±1.35 μB.", "This is the lowest state found from 17 collinear starts. On the structure relaxed from parallel spins, rougher runs with fewer k-points give the states these energies in meV per Ti, by the share of Ti–Ti pairs that are opposed: this order (2/3 at 3.73 Å, 1/3 at 6.47 Å, none at 7.44 Å and 2/3 at 7.47 Å), −39; 2/3 at 3.73 Å, 1/3 at 6.47 Å, half at 7.44 Å and 2/3 at 7.47 Å, −39; 2/3 at 3.73 Å, 1/3 at 6.47 Å, all at 7.44 Å and 2/3 at 7.47 Å, −39; 2/3 at 3.73 Å, 2/3 at 6.47 Å, none at 7.44 Å and none at 7.47 Å, −26; parallel, 0. With each relaxed and with the full k-points, this state lies 69 meV per Ti below parallel spins. The list leaves out further states, from −26 up.", "This order drops a symmetry axis through the Ti ions, whose partly filled d level can then take a filling of its orbitals that parallel spins may have missed. So its difference from parallel spins may not be a coupling of the spins and isn't counted as one, and the order is in doubt.", "Band gap (PBE): 0.07 eV, indirect. The least direct gap is 0.10 eV. That is in the zone of the magnetic cell, which is twice as large as the crystal's primitive cell and folds its bands."], "on_the_method": {"caveats": ["This order drops a symmetry axis through the Ti ions, whose partly filled d level can then take a filling of its orbitals that parallel spins may have missed. So its difference from parallel spins may not be a coupling of the spins and isn't counted as one, and the order is in doubt."]}}, "run_times": {"this_calculation": ["VASP, PBE single point, 24 runs (light settings): from 7 s (3 atoms, 196 k-points) to 4.0 min (12 atoms, 48 k-points, spin-polarised) on 16 vCPUs, summing to 19 min.", "The learned potential PET-OMat, finite-difference Hessian to precondition DFT's relaxation, 9 runs: from 8 s (3 atoms) to 9 s (12 atoms) on 4 vCPUs (Intel Xeon), summing to 77 s.", "VASP, PBE relaxation, 9 runs (spin-polarised): from 46 s (3 atoms, 108 k-points, 3 steps) to 29 min (12 atoms, 448 k-points, 3 steps) on 16 vCPUs, summing to 91 min.", "VASP, PBE single point with band energies (12 atoms, 448 k-points, bands at 191 k-points, spin-polarised): 30 min on 16 vCPUs (AMD EPYC).", "Together these used 37 vCPU-hours."]}}